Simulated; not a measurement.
{"formula": "CuAg5", "space_group": "C2/m", "property": "plasma frequency and Fermi velocity", "method": {"name": "r²SCAN", "program": "The DFT code and BoltzTraP2 26.3.1", "known_error": "In our tests on 28 metals, its plasma frequencies missed the measured ones by 13% in the median and were mostly too high, most of all in the magnets Fe and FeSn, at 1.7 and 2.6 times the measured."}, "notes": ["BoltzTraP2 interpolated the bands from 14356 irreducible k-points. The sums over the Fermi surface are at 300 K, without spin–orbit coupling. The plasma frequency is Drude's, unscreened. All electrons are taken to have one mean free path λ, which isn't calculated. Correlations that make electrons heavier are left out."], "structure": {"cell": {"a": 9.508, "b": 2.871, "c": 7.891, "beta": 114.25}, "sites": [["Cu", "2a", 0, 0, 0], ["Ag", "2c", 0, 0, 0.5], ["Ag", "4i", 0.3327, 0, 0.6794], ["Ag", "4i", 0.3423, 0, 0.1584]], "relaxed_in": "r²SCAN", "starting_structure": "a calculated one from the Open Quantum Materials Database"}, "values": {"plasma_frequency_eV": 8.62, "rms_fermi_velocity_1e5_m_per_s": 13.3, "resistivity_times_mean_free_path_1e-16_ohm_m2": 9.05, "lowest_plasma_frequency_eV": 8.45, "highest_plasma_frequency_eV": 8.8, "resistivity_times_mean_free_path_along_best_axis_1e-16_ohm_m2": 8.83, "resistivity_times_mean_free_path_along_worst_axis_1e-16_ohm_m2": 9.19}, "ground_state": {"method": "r²SCAN", "program": "dft", "energy_above_hull_meV_per_atom": 56, "magnetic_order": "none"}, "notes_on_the_results": {"notes": ["The plasma frequency is 8.80 eV at 8° from the normal to the bc plane, 8.61 at 8° from c and 8.45 along b, with a root mean square of 8.62. On their own k-mesh, these sums have 0.26 states per eV and atom at the Fermi level.", "The resistivity times λ is 8.83 × 10⁻¹⁶ Ω m² at 4° from the normal to the bc plane, 9.13 along b and 9.19 at 4° from c, with a harmonic mean of 9.05.", "The remaining notes are on the crystal's structure and ground state.", "Another structure of this formula, one from OQMD in space group P4/mmm, lies 12 meV per atom below the crystal."]}, "run_times": {"this_property": ["r²SCAN single point with band energies (6 atoms, 432 k-points, bands at 216 k-points): 48 s on 4 vCPUs (Intel Xeon).", "r²SCAN single point with band energies, 23 runs (6 atoms, 432 k-points): from 9 s (bands at 320 k-points) to 33 s (bands at 1,196 k-points) on 16 vCPUs (Intel Xeon), summing to 7.3 min.", "BoltzTraP2, band interpolation and Boltzmann transport, 3 runs (6 atoms, 6 bands): from 9 s (216 irreducible k-points) to 17 s (1,662 irreducible k-points) on 4 vCPUs (AMD EPYC), summing to 36 s.", "BoltzTraP2, band interpolation and Boltzmann transport, 2 runs (6 atoms, 6 bands): 61 s (4,730 irreducible k-points) and 14 min (14,356 irreducible k-points) on 32 vCPUs.", "Together these used 9.9 vCPU-hours."]}}